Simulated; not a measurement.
{"formula": "ZrOS", "space_group": "P2_13", "property": "quasiparticle band gap", "method": {"name": "G₀W₀ from r²SCAN, without phonons or spin–orbit coupling, but for the values that name the coupling", "program": "dft", "known_error": "In our tests on 47 oxides of early transition metals, G₀W₀ from r²SCAN was nearly always too wide: by 0.3 eV on average against ten band gaps, and by 1.2 against 37 edges of absorption. With Ti, V or Cr that is probably partly because our basis is incomplete."}, "notes": ["For the gap with spin–orbit coupling, each band edge is moved as the coupling moves it in r²SCAN.", "Excitons absorb light below this gap: by some tens of meV in a covalent semiconductor, by up to several tenths of an eV in an oxide, and by 1 to 4 eV where molecular ions or separate groups, such as NO₂⁻ or VO₄³⁻, hold them.", "The DFT code gives the quasiparticle levels, and our own scripts extrapolate them in plane waves and k-points and interpolate them onto a denser mesh of k-points.", "Coordinates of k are in the reciprocal axes of the conventional cell."], "values": {"band_gap_eV": 3.81, "gap_type": "indirect", "valence_top_at": "Γ", "conduction_bottom_at": "near k = (0.4, 0.4, 0.4)", "least_direct_gap_eV": 4.49, "least_direct_gap_at": "near k = (0.43, 0.43, 0.37)", "numerical_error_eV": 0.06, "quasiparticle_weight_at_valence_top": 0.78, "quasiparticle_weight_at_conduction_bottom": 0.79, "gap_between_the_same_states_in_r²SCAN_eV": 2.85, "gap_between_the_same_states_with_bare_exchange_eV": 10.9, "band_gap_with_spin_orbit_eV": 3.77, "least_direct_gap_with_spin_orbit_eV": 4.46}, "structure": {"cell": {"a": 5.723}, "sites": [["Zr", "4a", 0.3213, 0.3213, 0.3213], ["O", "4a", 0.905, 0.905, 0.905], ["S", "4a", 0.5821, 0.5821, 0.5821]], "relaxed_in": "r²SCAN", "starting_structure": "a measured one from the Crystallography Open Database"}, "ground_state": {"method": "r²SCAN", "program": "dft", "energy_above_hull_meV_per_atom": 0, "band_gap_eV": 2.85, "magnetic_order": "none"}, "notes_on_the_results": {"notes": ["On 32 k-points, with the screening and the empty bands cut off at 100 eV, G₀W₀'s gap is an unconverged 3.72 eV. Extrapolating the mesh, from 16 and 32 points, changes that by 0.00 eV. Extrapolating the basis, by runs with harder PAW files and cutoffs of up to 260 eV on a coarser mesh, and by a remainder that is fitted to higher cutoffs in small cells, changes it by +0.09 eV. An edge lies between the mesh's points, where the correction is interpolated. The numerical error is about ±0.06 eV, mostly from the basis.", "The remaining notes are on the crystal's structure and ground state.", "An estimate puts this formula's other structure higher. It rests on a stored DFT result in the DFT code's r²SCAN+rVV10, shifted by a fit to the scale of the DFT code's r²SCAN. Only the shift depends on a structure that a learned potential relaxed."]}, "run_times": {"this_property": ["G₀W₀@r²SCAN quasiparticle energies with their ground state, 6 runs (12 atoms): from 10 s (2 k-points, 474 bands, 100 eV screening cutoff) to 70 s (32 k-points, 474 bands, 100 eV screening cutoff) on 4 vCPUs (AMD EPYC), summing to 3.6 min.", "r²SCAN single point with band energies, 2 runs (12 atoms, 54 k-points): 4 s (bands at 3 k-points) and 4 s (bands at 2 k-points) on 4 vCPUs (AMD EPYC 9R45).", "r²SCAN+SOC single point with band energies (12 atoms, 54 k-points, with a search for the band edges over many further k-points): 12 s on 16 vCPUs (AMD EPYC).", "Together these used 18 vCPU-minutes."]}}